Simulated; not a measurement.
{"formula": "NaLi2BP2O8", "space_group": "P-1", "property": "dielectric response", "method": {"name": "r²SCAN perturbation theory, at 0 K", "program": "dft", "known_error": "In our tests against measurements, in r²SCAN, electronic permittivities of main-group and closed-shell compounds were typically 4% too high (65 crystals), and static ones under 20 were 4% off (85, mostly measured at room temperature)."}, "notes": ["The indices and the reflectance, at normal incidence, hold well below the gap and above the vibrations, and the polarisability is by Clausius and Mossotti's relation. A single permittivity is a mean over directions, and the single index and the reflectance follow from the mean electronic permittivity. The principal indices are listed lowest first, and the birefringence is their spread.", "Tensors have x along a and y in the plane of a and b, and a Born tensor is that of the atom at its site's listed position, with a row for each direction of the field. An element's sites are numbered in the structure's order.", "The listed frequencies are harmonic, at Γ and transverse, with each degenerate set given once. Stability away from Γ wasn't calculated.", "The remaining notes are on the crystal's structure and ground state.", "The gap in r²SCAN is typically 20 to 30% too narrow, by our tests."], "values": {"static_permittivity": 5.88, "electronic_permittivity": 2.42, "ionic_permittivity": 3.45, "refractive_index": 1.56, "principal_refractive_indices": [1.536, 1.56, 1.572], "birefringence": 0.036, "reflectance_below_the_gap": 0.047, "electronic_polarisability_Å3_per_formula_unit": 11.3, "static_permittivity_tensor": [[4.86, -0.58, -0.31], [-0.58, 6.23, 0.21], [-0.31, 0.21, 6.54]], "electronic_permittivity_tensor": [[2.38, -0.01, -0.04], [-0.01, 2.44, 0.01], [-0.04, 0.01, 2.45]], "born_charges_e": [{"site": "Na", "mean": 1.12, "tensor": [[1.3, 0, 0.05], [0.02, 0.99, 0.01], [0.06, 0.02, 1.08]]}, {"site": "Li1", "mean": 1.11, "tensor": [[1.16, 0.02, 0.07], [0.04, 1.12, -0.03], [0.04, -0.04, 1.05]]}, {"site": "Li2", "mean": 1.11, "tensor": [[1.12, -0.04, -0.07], [-0.05, 1.19, -0.03], [-0.02, -0.03, 1.01]]}, {"site": "B", "mean": 2.56, "tensor": [[2.18, 0.02, -0.42], [-0.16, 2.6, 0.14], [-0.51, -0.04, 2.91]]}, {"site": "P1", "mean": 3.31, "tensor": [[3.01, -0.37, -0.11], [-0.12, 3.4, 0.14], [-0.13, -0.09, 3.52]]}, {"site": "P2", "mean": 3.37, "tensor": [[3.1, 0.23, -0.17], [0.1, 3.47, -0.17], [-0.12, 0.2, 3.53]]}, {"site": "O1", "mean": -1.65, "tensor": [[-1.45, 0.56, 0.37], [0.55, -1.72, -0.67], [0.44, -0.72, -1.78]]}, {"site": "O2", "mean": -1.43, "tensor": [[-1.69, -0.26, -0.1], [-0.37, -1.36, -0.08], [-0.12, -0.03, -1.24]]}, {"site": "O3", "mean": -1.51, "tensor": [[-1.78, -0.56, -0.01], [-0.6, -1.59, -0.05], [0.03, -0.04, -1.17]]}, {"site": "O4", "mean": -1.66, "tensor": [[-1.07, 0.09, 0.06], [0.08, -2.34, -0.62], [0.03, -0.76, -1.56]]}, {"site": "O5", "mean": -1.54, "tensor": [[-1.68, 0.53, -0.19], [0.58, -1.64, 0.15], [-0.21, 0.17, -1.31]]}, {"site": "O6", "mean": -1.61, "tensor": [[-1.15, -0.01, 0.14], [0.01, -1.45, 0.61], [0.1, 0.75, -2.25]]}, {"site": "O7", "mean": -1.66, "tensor": [[-1.42, -0.44, 0.7], [-0.39, -1.31, 0.35], [0.78, 0.47, -2.25]]}, {"site": "O8", "mean": -1.5, "tensor": [[-1.63, 0.24, -0.31], [0.32, -1.36, 0.24], [-0.37, 0.14, -1.53]]}], "infrared_active_frequencies_cm-1": [117, 119, 153, 172, 194, 219, 229, 266, 278, 292, 320, 328, 340, 373, 378, 398, 401, 420, 460, 483, 519, 534, 541, 567, 583, 605, 662, 691, 832, 892, 905, 930, 1029, 1050, 1102, 1114, 1141, 1177, 1196], "permittivity_that_each_adds": [0.44, 0.22, 0.07, 0.11, 0.03, 0.01, 0.12, 0.03, 0.0, 0.11, 0.08, 0.13, 0.02, 0.25, 0.04, 0.17, 0.1, 0.03, 0.22, 0.12, 0.05, 0.0, 0.27, 0.01, 0.02, 0.06, 0.0, 0.01, 0.01, 0.28, 0.03, 0.04, 0.22, 0.03, 0.01, 0.01, 0.0, 0.07, 0.05], "other_optical_frequencies_cm-1": [74, 107, 124, 129, 147, 174, 193, 208, 214, 232, 252, 277, 298, 320, 329, 350, 376, 385, 404, 417, 435, 455, 486, 511, 539, 547, 565, 573, 598, 646, 708, 839, 903, 936, 948, 992, 1027, 1060, 1117, 1167, 1187, 1193], "highest_polar_longitudinal_frequency_cm-1": 1286}, "structure": {"cell": {"a": 5.422, "b": 7.381, "c": 7.983, "alpha": 76.73, "beta": 70.82, "gamma": 87.43}, "sites": [["Na", "2i", 0.2458, 0.1185, 0.2435], ["Li", "2i", 0.1905, 0.4984, 0.3575], ["Li", "2i", 0.3563, 0.4683, 0.9038], ["B", "2i", 0.2489, 0.0469, 0.7339], ["P", "2i", 0.1224, 0.7731, 0.0465], ["P", "2i", 0.3543, 0.7502, 0.5542], ["O", "2i", 0.0034, 0.8622, 0.2163], ["O", "2i", 0.0867, 0.2865, 0.0161], ["O", "2i", 0.1437, 0.6243, 0.555], ["O", "2i", 0.2243, 0.9348, 0.6074], ["O", "2i", 0.3001, 0.6213, 0.0961], ["O", "2i", 0.3032, 0.9322, 0.8935], ["O", "2i", 0.4672, 0.1827, 0.649], ["O", "2i", 0.487, 0.3347, 0.3243]], "relaxed_in": "r²SCAN", "starting_structure": "a measured one from the Crystallography Open Database"}, "ground_state": {"method": "r²SCAN", "program": "dft", "energy_above_hull_meV_per_atom": 0, "magnetic_order": "none"}, "notes_on_the_results": {"notes": ["Of the 3.45 that the ions add to the mean permittivity, 0.44 comes from the vibration at 117 cm⁻¹ (kinetic energy 77% Na and 17% O) and 0.28 from that at 892 cm⁻¹ (70% O and 24% P). The polar vibrations' mean frequency, weighted by what each adds and taken over inverse squares, is 223 cm⁻¹.", "The lowest optical vibration's kinetic energy is 53% O and 38% Na, and the highest one's 56% O and 42% P.", "The structure's symmetry forbids piezoelectricity."]}, "run_times": {"this_property": ["r²SCAN DFPT Γ-point phonons, permittivity and Born charges with their ground state (28 atoms, 45 k-points, further k-points of its own for the field's response): 58 s on 16 vCPUs (AMD EPYC)."]}}